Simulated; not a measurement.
{"formula": "V5CrGa2", "space_group": "I4/mmm", "property": "magnetic moments under pressure", "method": {"name": "r²SCAN, from cells of slightly less and more volume with the shape and atoms relaxed, at 0 K", "program": "dft", "known_error": "In our tests of r²SCAN on three strongly magnetic metals, the net moment's fall with pressure was within 12% of the measured one in two of them, but three times too small in YFe₂, and in 29 crystals whose d ln m/d ln V was 1 or more, another meta-GGA found no magnetic order in half, and typically differed by a factor of two in the rest."}, "notes": ["The remaining notes are on the crystal's structure and ground state.", "r²SCAN puts the magnetic metals Cr, Fe and Co too low in energy beside many of their compounds, so one that has been made can seem unstable, most of all where that element is among its competing phases.", "r²SCAN can give a metal moments that are too large, or that the real one lacks, and can choose the wrong order."], "caution": "The crystal's structure or ground state is in some doubt; see the notes after the results.", "values": {"log_moment_slope_with_log_volume": 6.58, "hydrostatic_bulk_modulus_GPa": 159}, "structure": {"cell": {"a": 4.316, "c": 11.466}, "sites": [["V", "2a", 0, 0, 0], ["V", "8g", 0, 0.5, 0.1163], ["Cr", "2b", 0, 0, 0.5], ["Ga", "4e", 0, 0, 0.2502]], "relaxed_in": "r²SCAN", "starting_structure": "a calculated one from the Alexandria database"}, "ground_state": {"method": "r²SCAN", "program": "dft", "energy_above_hull_meV_per_atom": 74, "magnetic_order": "antiferromagnetic"}, "notes_on_the_results": {"notes": ["With 2% less and more volume (steps of 0.02 in ln V), and the shape and atoms relaxed, in the same magnetic order, the pressure changes by +3.34 and −3.03 GPa, which is a bulk modulus of 159 GPa. Each 1% of volume changes a by 0.27% and c by 0.45%.", "The integral of the spin density's size, which is 0.49 μB per atom, changes by −13.62% when squeezed and by +12.68% when stretched, so d ln m/d ln V is 6.58.", "The remaining notes are on the crystal's structure and ground state.", "Another structure of this formula, one from OQMD in space group P-4m2, lies 31 meV per atom below the crystal."]}, "run_times": {"this_property": ["r²SCAN relaxation in a fixed cell, 5 runs (8 atoms, 864 k-points, spin-polarised): from 8 s (1 step) to 23 s (3 steps) on 16 vCPUs, summing to 80 s."]}}